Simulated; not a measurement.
{"material": "amorphous SiO₂/largely crystalline HfO₂ with an oxide layer of 75% Ce and 25% Lu", "family": "dipole layers between amorphous silica and largely crystalline hafnia", "design": {"dopant": "Lu", "codopant": "Ce", "share": 75}, "added_cations_1e14_per_cm2": {"Ce": 5.44, "Lu": 1.81}, "method": "Learned potentials made this structure. NEP89 quenched the two films, and PET-MAD relaxed them, and then, with every mass set to 25 u, melted the middle of the stack at 5000 K, held it at 3200 K for 4.5 ps, cooled it to 1400 K in 9 ps and then to 100 K, and relaxed it. r²SCAN at 500 eV (PAW, Γ point, dipole correction) then relaxed it for up to 12 steps, towards 0.12 eV/Å. Atoms tagged 0 stayed where the potentials put them, and those tagged 2 moved as one body. The undoped stacks' and crystalline oxides' values were calculated beforehand in the DFT code, with the same PAW files. A threshold shift is the vacuum step of a blank, which is the same stack with a layer of HfO₂, less this stack's.", "check_against_measurements": "This method missed its check: for six elements, differences between mean shifts were 0.32 V off, where 0.25 was allowed and predicting no change gives 0.44. That supports a large change's direction, and not its size. The other quantities are unchecked. No measured shift was compared for Ce. No measured shift was compared for Lu.", "limits": "There is no silicon channel, gate metal or fixed charge, and the layer was put at the interface by hand. The potentials have no explicit long-range electrostatics. PET-MAD's energies favour large dipoles more than r²SCAN's do, so it probably exaggerates differences between layers. The slab's free faces can set its gap. The melt's height is fixed by an assumed volume for each oxide, which the added thickness mostly repeats.", "note": "This is one small glass. Its step scatters from glass to glass by 0.6 to 1.2 V, depending on the layer, so only the mean of many is a prediction. A state's shares are as the DFT code divides it among the atoms, and another division would give other shares.", "zero_of_the_shifts": "The blank only adds HfO₂ to HfO₂, which should shift nothing, yet its vacuum step lies 0.26 ± 0.05 V from that of the stack with no layer, for an unknown cause. So the zero of these shifts is unsure by about that much, and those from the blank were mostly more negative than the measured ones.", "threshold_shift_of_all_cells_V": {"mean": -0.427, "standard_error": 0.062, "cells": 127, "mean_from_the_stack_with_no_layer": -0.159}, "r2SCAN": {"vacuum_step_hafnia_less_silica_eV": -2.169, "slab_gap_eV": 1.058, "highest_filled_state_shares": {"Si": 0.03, "O": 0.91, "Hf": 0.0, "Ce": 0.03, "Lu": 0.03}, "lowest_empty_state_shares": {"Si": 0.0, "O": 0.04, "Hf": 0.0, "Ce": 0.96, "Lu": 0.0}, "threshold_shift_V": 0.661, "largest_force_left_eV_per_angstrom": 0.239, "dopants": {"Ce": {"effective_coordination_number": 4.86, "oxygen_bond_angstrom": 2.221, "share_of_its_oxygens_on_Si": 0.54, "share_of_its_oxygens_on_Hf": 0.46}, "Lu": {"effective_coordination_number": 4.83, "oxygen_bond_angstrom": 2.197, "share_of_its_oxygens_on_Si": 0.67, "share_of_its_oxygens_on_Hf": 0.33}}, "Si_O_Si_bridges": 37, "oxygens_on_one_Si": 22, "O_O_bonds": 0}, "structure_from_the_learned_potentials": {"cell_angstrom": [10.5, 10.5, 30.0], "elements": "Si O O O O O O Si O Si O O Si O Si Si O O O O O O O Si O Si Si Si O Si O O Si O Si O O O Si Si O O O O O O Si Si O O O O O O Si Si O O O O O Si Si O O O O Si O Si O Si O Hf Hf O Hf Hf Hf O O Hf Hf O O Hf Hf O Hf O O O O O O O Hf O Hf Hf O O O Hf O O O O O O Hf O O Hf O O O Hf O O O Hf O O O Hf O Hf O O O O O O O Hf Hf O Hf Hf O O O O O O Ce O Ce Ce Ce O O Ce Ce O O O O O O Lu O Lu O O O", "tags": "00010101010100010110011010101001110000010110100111100011001011001011111012222121222122121121212221111221221122111111122222211221112121211221211111111111111111111111111", "positions_angstrom": [[4.192, 7.309, 6.553], [10.113, 2.678, 7.229], [5.676, 0.878, 5.431], [6.519, 4.232, 14.904], [7.445, 2.252, 6.936], [10.448, 8.889, 12.993], [2.158, 2.069, 6.707], [5.09, 5.192, 11.547], [2.629, 6.923, 6.325], [3.104, 0.513, 14.254], [1.363, 6.406, 8.653], [2.515, 7.877, 10.688], [7.486, 5.762, 8.887], [6.693, 7.176, 8.774], [5.198, 10.013, 6.25], [8.101, 0.331, 10.075], [8.448, 8.192, 6.686], [7.843, 5.391, 10.434], [6.178, 6.286, 12.29], [10.499, 6.681, 6.285], [5.989, 3.708, 5.563], [1.433, 4.124, 13.196], [10.432, 7.927, 10.441], [3.377, 1.341, 7.503], [9.092, 7.954, 15.037], [1.363, 6.176, 7.025], [10.044, 9.198, 14.544], [5.959, 2.256, 6.313], [6.212, 9.342, 15.996], [1.162, 3.162, 7.389], [6.44, 9.789, 7.271], [8.385, 5.06, 13.074], [1.266, 6.994, 10.179], [0.922, 1.762, 10.889], [8.837, 1.728, 7.533], [5.156, 6.067, 6.193], [8.263, 9.516, 9.089], [6.666, 4.734, 7.933], [5.213, 7.354, 9.391], [1.759, 5.09, 17.025], [4.788, 8.552, 5.646], [5.793, 3.798, 11.716], [4.913, 5.859, 10.062], [4.737, 2.256, 7.413], [9.072, 10.178, 11.28], [1.644, 3.34, 8.944], [6.424, 5.077, 6.339], [8.53, 1.355, 15.284], [9.581, 1.618, 16.506], [1.998, 6.786, 13.573], [2.706, 8.831, 17.37], [8.926, 6.031, 8.203], [8.643, 1.626, 9.141], [3.774, 10.405, 6.919], [2.039, 5.492, 12.596], [7.769, 6.036, 11.915], [4.245, 7.67, 8.15], [7.83, 5.786, 5.838], [5.143, 8.473, 10.521], [1.404, 4.589, 6.702], [8.401, 7.549, 12.036], [9.6, 8.661, 11.618], [8.938, 6.659, 6.693], [8.978, 0.225, 6.921], [0.869, 3.775, 16.914], [2.813, 1.052, 9.0], [1.197, 5.719, 11.208], [2.212, 2.218, 9.987], [3.4, 2.653, 10.936], [8.055, 4.184, 14.447], [3.667, 5.465, 12.278], [8.029, 9.513, 7.479], [4.687, 7.299, 17.537], [9.598, 1.565, 24.143], [4.35, 9.398, 23.042], [0.851, 7.96, 24.566], [6.099, 1.563, 24.143], [2.713, 5.302, 20.434], [9.598, 6.814, 24.142], [2.426, 1.474, 18.503], [2.6, 8.282, 22.749], [7.848, 9.401, 23.045], [2.599, 6.811, 24.139], [8.05, 6.799, 20.527], [0.846, 5.519, 24.508], [0.849, 4.148, 23.04], [9.547, 5.242, 20.32], [7.844, 5.521, 24.515], [2.835, 0.879, 20.415], [2.217, 9.662, 19.628], [7.85, 2.714, 24.569], [3.898, 6.94, 20.392], [6.099, 3.034, 22.754], [4.299, 1.177, 13.435], [7.85, 7.963, 24.569], [4.348, 7.96, 24.568], [7.847, 4.151, 23.043], [9.385, 5.401, 18.288], [6.238, 3.176, 19.5], [6.124, 0.001, 20.34], [8.714, 2.656, 14.168], [2.599, 3.031, 22.748], [4.347, 2.71, 24.567], [3.862, 8.518, 19.122], [7.844, 0.272, 24.518], [9.587, 0.312, 22.558], [4.394, 4.314, 20.884], [9.083, 0.046, 14.458], [0.851, 2.71, 24.567], [2.594, 0.307, 22.557], [9.438, 3.402, 17.549], [4.315, 9.707, 20.94], [8.985, 4.75, 15.685], [6.088, 6.287, 20.554], [5.808, 9.222, 12.97], [1.619, 1.147, 13.908], [0.74, 9.321, 15.612], [0.849, 9.398, 23.041], [9.598, 8.286, 22.754], [6.094, 0.311, 22.557], [0.846, 0.269, 24.51], [4.349, 4.149, 23.04], [2.596, 5.557, 22.556], [5.362, 10.081, 18.392], [3.303, 0.665, 15.87], [6.099, 6.812, 24.142], [6.093, 5.56, 22.556], [9.248, 6.585, 16.613], [5.937, 5.24, 18.92], [7.083, 6.665, 16.343], [4.349, 0.269, 24.513], [4.85, 1.659, 20.181], [6.1, 8.285, 22.754], [4.646, 7.306, 14.464], [9.586, 5.561, 22.557], [9.599, 1.244, 20.477], [9.208, 8.372, 19.829], [9.598, 3.036, 22.754], [2.599, 1.562, 24.14], [6.454, 8.203, 17.579], [4.348, 5.518, 24.512], [8.571, 8.075, 17.961], [7.626, 4.3, 20.864], [0.882, 4.51, 20.974], [0.994, 1.454, 20.929], [6.722, 0.798, 10.702], [2.777, 7.602, 15.524], [6.051, 8.17, 19.668], [5.447, 4.858, 16.733], [0.413, 2.337, 12.806], [1.412, 0.104, 17.467], [3.13, 5.292, 16.131], [2.273, 5.309, 18.554], [3.935, 8.207, 12.274], [6.693, 8.104, 14.288], [7.958, 9.622, 20.955], [7.448, 1.553, 20.033], [7.012, 1.36, 15.684], [0.096, 7.061, 20.187], [9.731, 3.004, 19.476], [9.987, 10.248, 19.251], [5.174, 1.845, 11.665], [0.835, 6.416, 16.54], [5.246, 0.97, 16.691], [5.017, 2.968, 17.658], [7.462, 3.39, 17.899], [2.991, 9.412, 13.899]]}, "structure_after_r2SCAN": {"cell_angstrom": [10.5, 10.5, 30.0], "elements": "Si O O O O O O Si O Si O O Si O Si Si O O O O O O O Si O Si Si Si O Si O O Si O Si O O O Si Si O O O O O O Si Si O O O O O O Si Si O O O O O Si Si O O O O Si O Si O Si O Hf Hf O Hf Hf Hf O O Hf Hf O O Hf Hf O Hf O O O O O O O Hf O Hf Hf O O O Hf O O O O O O Hf O O Hf O O O Hf O O O Hf O O O Hf O Hf O O O O O O O Hf Hf O Hf Hf O O O O O O Ce O Ce Ce Ce O O Ce Ce O O O O O O Lu O Lu O O O", "tags": "00010101010100010110011010101001110000010110100111100011001011001011111012222121222122121121212221111221221122111111122222211221112121211221211111111111111111111111111", "positions_angstrom": [[4.192, 7.309, 6.553], [10.113, 2.678, 7.229], [5.676, 0.878, 5.431], [6.575, 4.498, 14.703], [7.445, 2.252, 6.936], [10.52, 9.056, 12.812], [2.158, 2.069, 6.707], [5.09, 5.303, 11.597], [2.629, 6.923, 6.325], [3.103, 0.846, 14.331], [1.363, 6.406, 8.653], [2.485, 8.04, 10.51], [7.486, 5.762, 8.887], [6.693, 7.176, 8.774], [5.198, 10.013, 6.25], [8.041, 0.371, 10.037], [8.448, 8.192, 6.686], [7.845, 5.422, 10.432], [6.211, 6.399, 12.262], [10.499, 6.681, 6.285], [5.989, 3.708, 5.563], [1.442, 4.486, 13.315], [10.405, 8.019, 10.324], [3.377, 1.341, 7.503], [9.026, 8.448, 14.836], [1.363, 6.176, 7.025], [10.127, 9.534, 14.313], [5.959, 2.256, 6.313], [6.173, 9.78, 15.673], [1.162, 3.162, 7.389], [6.44, 9.789, 7.271], [8.516, 5.305, 12.958], [1.248, 7.1, 10.109], [0.851, 1.839, 10.897], [8.837, 1.728, 7.533], [5.156, 6.067, 6.193], [8.263, 9.516, 9.089], [6.666, 4.734, 7.933], [5.213, 7.354, 9.391], [1.742, 5.54, 16.734], [4.788, 8.552, 5.646], [5.689, 3.855, 11.764], [4.882, 5.891, 10.085], [4.737, 2.256, 7.413], [9.009, 10.284, 11.247], [1.644, 3.34, 8.944], [6.424, 5.077, 6.339], [8.763, 1.687, 15.131], [9.744, 1.948, 16.403], [2.056, 7.194, 13.437], [2.383, 8.942, 17.4], [8.926, 6.031, 8.203], [8.643, 1.626, 9.141], [3.774, 10.405, 6.919], [2.078, 5.8, 12.623], [7.784, 6.208, 11.836], [4.245, 7.67, 8.15], [7.83, 5.786, 5.838], [5.195, 8.508, 10.487], [1.404, 4.589, 6.702], [8.366, 7.74, 11.914], [9.604, 8.794, 11.49], [8.938, 6.659, 6.693], [8.978, 0.225, 6.921], [0.891, 4.202, 16.64], [2.813, 1.052, 9.0], [1.23, 5.89, 11.221], [2.192, 2.188, 9.997], [3.306, 2.453, 11.121], [8.124, 4.499, 14.323], [3.686, 5.633, 12.335], [8.029, 9.513, 7.479], [4.635, 7.837, 17.194], [9.596, 2.067, 23.852], [4.348, 9.901, 22.751], [0.85, 8.462, 24.275], [6.097, 2.066, 23.852], [2.702, 5.797, 20.138], [9.596, 7.317, 23.85], [2.308, 1.974, 18.262], [2.598, 8.784, 22.458], [7.846, 9.904, 22.754], [2.598, 7.313, 23.848], [8.039, 7.256, 20.247], [0.844, 6.021, 24.217], [0.847, 4.65, 22.749], [9.548, 5.713, 20.049], [7.842, 6.023, 24.224], [2.835, 1.44, 20.147], [2.237, 10.211, 19.426], [7.848, 3.216, 24.278], [3.899, 7.42, 20.108], [6.098, 3.536, 22.462], [4.478, 1.654, 14.015], [7.849, 8.465, 24.278], [4.347, 8.462, 24.276], [7.846, 4.653, 22.752], [9.374, 5.842, 18.033], [6.28, 3.626, 19.176], [6.127, 0.489, 20.022], [8.88, 3.02, 14.083], [2.598, 3.534, 22.457], [4.345, 3.212, 24.276], [3.856, 8.986, 18.876], [7.842, 0.774, 24.226], [9.585, 0.814, 22.267], [4.396, 4.83, 20.586], [9.391, 0.511, 14.178], [0.85, 3.212, 24.276], [2.593, 0.809, 22.266], [9.494, 3.831, 17.333], [4.343, 10.203, 20.649], [8.985, 5.15, 15.544], [6.085, 6.703, 20.238], [5.63, 9.84, 12.753], [1.741, 1.689, 14.031], [0.811, 9.63, 15.386], [0.848, 9.9, 22.75], [9.596, 8.788, 22.463], [6.093, 0.813, 22.266], [0.844, 0.771, 24.219], [4.347, 4.651, 22.749], [2.594, 6.059, 22.265], [5.408, 10.555, 18.071], [3.232, 0.553, 15.938], [6.098, 7.314, 23.851], [6.091, 6.062, 22.264], [9.215, 7.028, 16.372], [5.949, 5.689, 18.568], [7.055, 7.12, 16.04], [4.348, 0.771, 24.222], [4.865, 2.163, 19.857], [6.098, 8.787, 22.463], [4.661, 7.764, 14.2], [9.585, 6.063, 22.265], [9.604, 1.73, 20.25], [9.179, 8.82, 19.574], [9.597, 3.538, 22.463], [2.598, 2.064, 23.849], [6.44, 8.673, 17.276], [4.347, 6.02, 24.221], [8.559, 8.54, 17.696], [7.58, 4.79, 20.556], [0.89, 5.005, 20.692], [0.989, 1.981, 20.694], [6.674, 0.903, 10.654], [2.802, 8.121, 15.428], [6.035, 8.586, 19.34], [5.382, 5.32, 16.402], [0.524, 2.704, 12.75], [1.334, 0.448, 17.365], [3.122, 5.765, 15.855], [2.283, 5.754, 18.256], [3.815, 8.528, 12.102], [6.642, 8.6, 13.955], [7.927, 10.084, 20.667], [7.473, 2.035, 19.81], [7.251, 1.595, 15.498], [0.096, 7.534, 19.886], [9.74, 3.497, 19.264], [10.009, 10.706, 19.05], [5.215, 1.838, 11.884], [0.792, 6.829, 16.241], [5.309, 1.403, 16.2], [5.04, 3.422, 17.245], [7.51, 3.727, 17.616], [2.941, 9.915, 13.577]]}, "run_times": ["melt and quench of 2 cells with the learned potential PET-MAD, 64 runs (167 atoms): 2,022 to 11,481 s each on 4 vCPUs (AMD EPYC, Intel Xeon).", "r²SCAN relaxation, 128 runs (167 atoms): 419 to 11,751 s each on 16 vCPUs (AMD EPYC, Intel Xeon).", "HSE06 single point, 4 runs (167 atoms): 603 to 1,278 s each on 16 vCPUs (AMD EPYC, Intel Xeon)."]}